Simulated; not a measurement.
{"formula": "Sr3Ge2B6O16", "space_group": "P-1", "property": "electronic permittivity and Born charges", "method": {"name": "HSE06 perturbation theory, with the ions held, on the structure from r²SCAN", "program": "dft", "known_error": "In our tests of HSE06 on 19 crystals without moments, the electronic permittivity was typically 2% from the measured one, and at worst 35% too low."}, "notes": ["The indices and the reflectance, at normal incidence, hold well below the gap and above the vibrations, and the polarisability is by Clausius and Mossotti's relation. A single permittivity is a mean over directions, and the single index and the reflectance follow from the mean electronic permittivity. The principal indices are listed lowest first, and the birefringence is their spread.", "Tensors have x along a and y in the plane of a and b, and a Born tensor is that of the atom at its site's listed position, with a row for each direction of the field. An element's sites are numbered in the structure's order.", "The structure's stability wasn't tested in HSE06.", "The remaining notes are on the crystal's structure and ground state.", "The gap in r²SCAN is typically 20 to 30% too narrow, by our tests."], "structure": {"cell": {"a": 5.005, "b": 7.343, "c": 8.483, "alpha": 76.49, "beta": 77.2, "gamma": 89.74}, "sites": [["Sr", "1a", 0, 0, 0], ["Sr", "2i", 0.0967, 0.593, 0.7575], ["Ge", "2i", 0.2991, 0.1856, 0.553], ["B", "2i", 0.2707, 0.7422, 0.3042], ["B", "2i", 0.46, 0.3117, 0.9606], ["B", "2i", 0.4611, 0.0903, 0.2409], ["O", "2i", 0.0293, 0.3074, 0.6406], ["O", "2i", 0.1869, 0.3216, 0.9883], ["O", "2i", 0.266, 0.1827, 0.3535], ["O", "2i", 0.2935, 0.9639, 0.6885], ["O", "2i", 0.3312, 0.9347, 0.2043], ["O", "2i", 0.3748, 0.6112, 0.1974], ["O", "2i", 0.3871, 0.704, 0.454], ["O", "2i", 0.409, 0.7719, 0.9147]], "relaxed_in": "r²SCAN", "starting_structure": "a measured one from the Crystallography Open Database"}, "values": {"electronic_permittivity": 2.84, "refractive_index": 1.68, "principal_refractive_indices": [1.653, 1.698, 1.702], "birefringence": 0.049, "reflectance_below_the_gap": 0.065, "electronic_polarisability_Å3_per_formula_unit": 26.8, "electronic_permittivity_tensor": [[2.87, -0.04, 0], [-0.04, 2.75, 0.02], [0, 0.02, 2.89]], "born_charges_e": [{"site": "Sr1", "mean": 2.54, "tensor": [[2.66, 0.06, 0.04], [0.03, 2.44, 0.11], [0.07, 0.15, 2.52]]}, {"site": "Sr2", "mean": 2.59, "tensor": [[2.46, -0.05, -0.04], [0.04, 2.77, -0.06], [0.01, -0.1, 2.54]]}, {"site": "Ge", "mean": 3.17, "tensor": [[3.38, -0.33, -0.01], [-0.16, 2.91, 0.11], [0.12, 0.17, 3.24]]}, {"site": "B1", "mean": 2.51, "tensor": [[2.83, 0.22, 0.11], [0.01, 2.21, 0.24], [-0.15, 0.19, 2.49]]}, {"site": "B2", "mean": 2.16, "tensor": [[2.64, -0.27, -0.13], [-0.43, 1.05, -0.2], [0.03, -0.39, 2.79]]}, {"site": "B3", "mean": 2.42, "tensor": [[2.15, 0.1, 0.2], [-0.22, 2.47, 0.06], [-0.12, 0.24, 2.65]]}, {"site": "O1", "mean": -1.82, "tensor": [[-2.58, 0.12, 0.45], [0.14, -1.5, -0.2], [0.46, -0.18, -1.38]]}, {"site": "O2", "mean": -1.81, "tensor": [[-2.27, 0.1, 0.21], [0.23, -1.54, -0.02], [0.11, 0.04, -1.62]]}, {"site": "O3", "mean": -1.75, "tensor": [[-1.5, 0.34, -0.01], [0.43, -1.56, -0.51], [0.13, -0.58, -2.19]]}, {"site": "O4", "mean": -1.72, "tensor": [[-1.85, 0.23, -0.24], [0.35, -1.66, 0.32], [-0.31, 0.23, -1.66]]}, {"site": "O5", "mean": -1.75, "tensor": [[-1.51, -0.45, -0.15], [-0.35, -2.23, 0.14], [-0.14, 0.08, -1.52]]}, {"site": "O6", "mean": -1.78, "tensor": [[-1.52, 0.06, 0.5], [0.11, -1.6, -0.33], [0.57, -0.31, -2.22]]}, {"site": "O7", "mean": -1.71, "tensor": [[-2.0, -0.26, -0.5], [-0.35, -1.23, -0.05], [-0.35, 0.02, -1.92]]}, {"site": "O8", "mean": -1.78, "tensor": [[-1.58, 0.16, -0.42], [0.2, -1.3, 0.44], [-0.38, 0.51, -2.45]]}]}, "ground_state": {"method": "r²SCAN", "program": "dft", "energy_above_hull_meV_per_atom": 0, "magnetic_order": "none"}, "run_times": {"this_property": ["HSE06 single point (27 atoms, 12 k-points): 17 s on 16 vCPUs (AMD EPYC).", "HSE06 DFPT permittivity and Born charges with their ground state (27 atoms, 12 k-points, further k-points of its own for the field's response): 1.7 min on 16 vCPUs (AMD EPYC).", "Together these used 32 vCPU-minutes."]}}